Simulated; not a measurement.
{"formula": "Sr4PtO6", "space_group": "R-3c", "property": "infrared spectrum", "method": {"name": "r²SCAN, from the harmonic vibrations at Γ and the Born charges", "program": "dft", "known_error": "In our tests of r²SCAN on 200 measured infrared and Raman lines of 41 crystals, half of the frequencies were within 1.6% and nine in ten within 7%, soft ones worst, but no intensity was compared with a measurement."}, "notes": ["By symmetry, the optical modes are 4A1g + 10Eg, seen in Raman spectra alone; 6A2u + 11Eu, seen in infrared spectra alone; and 5A1u + 6A2g, seen in neither.", "The lines are at their harmonic, transverse frequencies. Stability away from Γ wasn't calculated. Intensities are areas, averaged over directions and for a mole of the formula as it's written. A relative one has the largest as 100, and is null where symmetry forbids the line. Brackets give the direction of the field that is absorbed. Only the main shares of the kinetic energy are given. A line with no motion named may still stretch bonds.", "The values leave out spin–orbit coupling.", "The remaining notes are on the crystal's structure and ground state.", "In our tests on compounds of Rh, Ir, Pd, Pt or Au with oxygen or a halogen, the gap in r²SCAN was typically 30 to 50% narrower than HSE06's, which may itself be too wide."], "values": {"infrared_active_lines": 17, "strongest_line_cm-1": 457, "its_intensity_km_per_mol": 1711, "total_intensity_km_per_mol": 6127, "highest_polar_longitudinal_frequency_cm-1": 579, "lines": [{"frequency_cm-1": 82, "symmetry": "Eg", "relative_intensity": null, "raman_active": true, "kinetic_energy": "Sr 87%"}, {"frequency_cm-1": 105, "symmetry": "A1g", "relative_intensity": null, "raman_active": true, "kinetic_energy": "Sr 99%"}, {"frequency_cm-1": 105, "symmetry": "Eu (⊥ c)", "relative_intensity": 8, "raman_active": false, "kinetic_energy": "Sr 79%, Pt 16%"}, {"frequency_cm-1": 112, "symmetry": "Eg", "relative_intensity": null, "raman_active": true, "kinetic_energy": "Sr 99%"}, {"frequency_cm-1": 114, "symmetry": "A2g", "relative_intensity": null, "raman_active": false, "kinetic_energy": "Sr 97%"}, {"frequency_cm-1": 122, "symmetry": "A2u (∥ c)", "relative_intensity": 9, "raman_active": false, "kinetic_energy": "Sr 68%, Pt 27%"}, {"frequency_cm-1": 124, "symmetry": "Eu (⊥ c)", "relative_intensity": 1, "raman_active": false, "kinetic_energy": "Pt 45%, Sr 43%"}, {"frequency_cm-1": 127, "symmetry": "Eu (⊥ c)", "relative_intensity": 18, "raman_active": false, "kinetic_energy": "Pt 50%, Sr 36%", "motion": "shifts PtO₆ groups"}, {"frequency_cm-1": 129, "symmetry": "A2u (∥ c)", "relative_intensity": 2, "raman_active": false, "kinetic_energy": "Sr 96%"}, {"frequency_cm-1": 147, "symmetry": "A1u", "relative_intensity": null, "raman_active": false, "kinetic_energy": "Pt 74%", "motion": "shifts PtO₆ groups"}, {"frequency_cm-1": 154, "symmetry": "A1u", "relative_intensity": null, "raman_active": false, "kinetic_energy": "Sr 88%"}, {"frequency_cm-1": 158, "symmetry": "Eg", "relative_intensity": null, "raman_active": true, "kinetic_energy": "Sr 99%"}, {"frequency_cm-1": 160, "symmetry": "A2g", "relative_intensity": null, "raman_active": false, "kinetic_energy": "Sr 95%"}, {"frequency_cm-1": 167, "symmetry": "Eu (⊥ c)", "relative_intensity": 15, "raman_active": false, "kinetic_energy": "Sr 93%"}, {"frequency_cm-1": 179, "symmetry": "Eu (⊥ c)", "relative_intensity": 14, "raman_active": false, "kinetic_energy": "Sr 88%"}, {"frequency_cm-1": 193, "symmetry": "A2g", "relative_intensity": null, "raman_active": false, "kinetic_energy": "O 97%", "motion": "turns PtO₆ groups"}, {"frequency_cm-1": 197, "symmetry": "Eg", "relative_intensity": null, "raman_active": true, "kinetic_energy": "Sr 97%"}, {"frequency_cm-1": 222, "symmetry": "A1g", "relative_intensity": null, "raman_active": true, "kinetic_energy": "O 99%", "motion": "turns PtO₆ groups"}, {"frequency_cm-1": 223, "symmetry": "A2u (∥ c)", "relative_intensity": 19, "raman_active": false, "kinetic_energy": "Sr 70%, Pt 19%"}, {"frequency_cm-1": 225, "symmetry": "A2g", "relative_intensity": null, "raman_active": false, "kinetic_energy": "Sr 92%"}, {"frequency_cm-1": 253, "symmetry": "Eg", "relative_intensity": null, "raman_active": true, "kinetic_energy": "O 97%", "motion": "turns PtO₆ groups"}, {"frequency_cm-1": 274, "symmetry": "A2u (∥ c)", "relative_intensity": 0, "raman_active": false, "kinetic_energy": "O 97%", "motion": "bends PtO₆ groups"}, {"frequency_cm-1": 289, "symmetry": "Eg", "relative_intensity": null, "raman_active": true, "kinetic_energy": "O 90%", "motion": "turns PtO₆ groups"}, {"frequency_cm-1": 306, "symmetry": "Eu (⊥ c)", "relative_intensity": 18, "raman_active": false, "kinetic_energy": "O 88%", "motion": "bends PtO₆ groups"}, {"frequency_cm-1": 314, "symmetry": "A1u", "relative_intensity": null, "raman_active": false, "kinetic_energy": "O 98%", "motion": "bends PtO₆ groups"}, {"frequency_cm-1": 334, "symmetry": "Eu (⊥ c)", "relative_intensity": 10, "raman_active": false, "kinetic_energy": "O 93%", "motion": "bends PtO₆ groups"}, {"frequency_cm-1": 348, "symmetry": "Eg", "relative_intensity": null, "raman_active": true, "kinetic_energy": "O 95%", "motion": "bends PtO₆ groups"}, {"frequency_cm-1": 375, "symmetry": "Eu (⊥ c)", "relative_intensity": 0, "raman_active": false, "kinetic_energy": "O 98%", "motion": "bends PtO₆ groups"}, {"frequency_cm-1": 375, "symmetry": "Eg", "relative_intensity": null, "raman_active": true, "kinetic_energy": "O 100%", "motion": "bends PtO₆ groups"}, {"frequency_cm-1": 376, "symmetry": "A2g", "relative_intensity": null, "raman_active": false, "kinetic_energy": "O 88%", "motion": "bends PtO₆ groups"}, {"frequency_cm-1": 390, "symmetry": "A2u (∥ c)", "relative_intensity": 51, "raman_active": false, "kinetic_energy": "O 87%", "motion": "bends PtO₆ groups"}, {"frequency_cm-1": 405, "symmetry": "Eu (⊥ c)", "relative_intensity": 6, "raman_active": false, "kinetic_energy": "O 97%", "motion": "bends PtO₆ groups"}, {"frequency_cm-1": 434, "symmetry": "A1g", "relative_intensity": null, "raman_active": true, "kinetic_energy": "O 100%", "motion": "bends PtO₆ groups"}, {"frequency_cm-1": 442, "symmetry": "A2u (∥ c)", "relative_intensity": 55, "raman_active": false, "kinetic_energy": "O 83%, Pt 15%", "motion": "stretches Pt–O antisymmetrically"}, {"frequency_cm-1": 457, "symmetry": "Eu (⊥ c)", "relative_intensity": 100, "raman_active": false, "kinetic_energy": "O 83%, Pt 17%", "motion": "stretches Pt–O antisymmetrically"}, {"frequency_cm-1": 462, "symmetry": "A1u", "relative_intensity": null, "raman_active": false, "kinetic_energy": "O 88%", "motion": "bends PtO₆ groups"}, {"frequency_cm-1": 492, "symmetry": "A1u", "relative_intensity": null, "raman_active": false, "kinetic_energy": "O 95%", "motion": "stretches Pt–O antisymmetrically"}, {"frequency_cm-1": 510, "symmetry": "Eu (⊥ c)", "relative_intensity": 34, "raman_active": false, "kinetic_energy": "O 89%", "motion": "stretches Pt–O antisymmetrically"}, {"frequency_cm-1": 527, "symmetry": "Eg", "relative_intensity": null, "raman_active": true, "kinetic_energy": "O 100%", "motion": "stretches Pt–O antisymmetrically"}, {"frequency_cm-1": 541, "symmetry": "Eg", "relative_intensity": null, "raman_active": true, "kinetic_energy": "O 100%", "motion": "stretches Pt–O antisymmetrically"}, {"frequency_cm-1": 552, "symmetry": "A2g", "relative_intensity": null, "raman_active": false, "kinetic_energy": "O 100%", "motion": "stretches Pt–O symmetrically"}, {"frequency_cm-1": 564, "symmetry": "A1g", "relative_intensity": null, "raman_active": true, "kinetic_energy": "O 100%", "motion": "stretches Pt–O symmetrically"}]}, "structure": {"cell": {"a": 9.749, "c": 11.913}, "sites": [["Sr", "6a", 0, 0, 0.25], ["Sr", "18e", 0.368, 0, 0.25], ["Pt", "6b", 0, 0, 0], ["O", "36f", 0.0272, 0.1852, 0.4]], "relaxed_in": "r²SCAN", "starting_structure": "a measured one from the Crystallography Open Database"}, "ground_state": {"method": "r²SCAN", "program": "dft", "energy_above_hull_meV_per_atom": 0, "magnetic_order": "none"}, "notes_on_the_results": {"notes": ["The Born charges, as means over directions and each element's atoms, are 2.56 for Sr, 2.06 for Pt and −2.05 for O."]}, "run_times": {"this_property": ["r²SCAN DFPT Γ-point phonons, permittivity and Born charges with their ground state (22 atoms, 54 k-points, 54-point k-mesh for the density and further k-points of its own for the field's response): 59 s on 16 vCPUs (AMD EPYC)."]}}